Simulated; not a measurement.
{"formula": "Nd3BeCrS7", "space_group": "P6_3", "property": "phonon spectrum", "method": {"name": "harmonic phonons by finite displacements in r²SCAN", "program": "Our DFT code for the forces and phonopy 4.13 for the interpolation, with our own scripts for the force constants and sums", "known_error": "In our tests of r²SCAN on magnetic insulators, mostly with a U, the highest optical frequency at Γ, without any longitudinal shift, was typically 1% from the measured one and at worst 35% (17 crystals), and the entropy, which lacks the spins' part, up to 22% too low (4)."}, "notes": ["The force constants are from frozen waves at 4 distinct wavevectors, on a superlattice that is at least 12 Å across.", "The LO–TO splitting is from Born charges and ε∞ found by perturbation theory in our DFT code with PBEsol+U, on the crystal as relaxed in PBEsol+U, with a U of 2.8 eV on Cr, so the longitudinal modes and the highest frequency are less sure than the rest.", "The optical frequencies at Γ are without the shift of the longitudinal modes.", "The sums over the modes are given whether or not the crystal survives to each temperature, and leave out anharmonicity, thermal expansion and the spins' part.", "The sums also lack the part of the 4f electrons that are held in the core.", "An instability between the calculated wavevectors could be missed, as could a weak one to a uniform strain.", "The Debye temperature is that of a Debye spectrum with the same mean frequency, and can lie far from the usual one, which rests on the sound waves.", "The dispersion's lines are in the reciprocal axes of the conventional cell, and run from Γ up to the wave that doubles the primitive cell. A point with * is interpolated, which is least sure for the lowest branches, and can make a real mode imaginary. At ζ = 0 the longitudinal modes have their shift for that direction.", "Our tests of these vibrations against measurement had no crystal with a partly filled 4f shell in the core.", "The remaining notes are on the crystal's structure and ground state.", "Nd is calculated as trivalent, with its 4f electrons held in the core, so their moment and levels are left out. Its PAW file is pslibrary's, regenerated with an added f projector that was set by agreement with VASP.", "r²SCAN can choose the wrong magnetic order, or give one to a crystal that really has none."], "caution": "The crystal's structure or ground state is in some doubt; see the notes after the results.", "values": {"has_imaginary_modes": false, "highest_frequency_cm-1": 548, "optical_frequencies_at_gamma_cm-1": [55, 72, 74, 74, 76, 76, 84, 84, 91, 92, 100, 100, 116, 116, 132, 132, 142, 164, 164, 167, 174, 174, 174, 187, 189, 189, 198, 205, 210, 210, 219, 220, 220, 222, 229, 229, 234, 234, 236, 243, 243, 246, 246, 256, 256, 259, 262, 262, 275, 275, 287, 287, 290, 290, 292, 305, 311, 319, 321, 327, 335, 341, 341, 481, 481, 500, 500, 524, 533], "highest_longitudinal_frequency_at_gamma_cm-1": 539, "frequencies_at_zone_boundary_cm-1": {"M": [43, 45, 51, 53, 68, 72, 73, 77, 80, 82, 88, 89, 95, 96, 98, 107, 113, 114, 135, 145, 154, 164, 175, 180, 183, 187, 189, 189, 194, 196, 204, 206, 209, 215, 219, 222, 223, 228, 231, 232, 235, 236, 244, 246, 248, 253, 253, 259, 260, 264, 265, 270, 276, 282, 284, 292, 297, 311, 314, 317, 319, 322, 328, 329, 340, 341, 482, 494, 500, 502, 527, 530], "A": [56, 56, 59, 59, 67, 67, 72, 72, 76, 76, 100, 100, 108, 108, 117, 117, 129, 129, 141, 141, 144, 144, 165, 165, 167, 167, 171, 171, 189, 189, 211, 211, 214, 214, 217, 217, 228, 228, 234, 234, 236, 236, 248, 248, 249, 249, 259, 259, 264, 264, 288, 288, 292, 292, 294, 294, 303, 303, 303, 303, 308, 308, 326, 326, 335, 335, 491, 491, 492, 492, 548, 548], "L": [58, 58, 64, 64, 70, 70, 73, 73, 82, 82, 94, 94, 105, 105, 111, 111, 122, 122, 143, 143, 150, 150, 162, 162, 167, 167, 170, 170, 194, 194, 206, 206, 212, 212, 217, 217, 228, 228, 236, 236, 241, 241, 246, 246, 248, 248, 261, 261, 266, 266, 282, 282, 288, 288, 298, 298, 303, 303, 304, 304, 312, 312, 321, 321, 335, 335, 492, 492, 492, 492, 546, 546]}, "dispersion_cm-1": {"(ζ, 0, 0)": {"ζ = 0": [0, 0, 0, 55, 72, 74, 74, 76, 77, 84, 84, 91, 92, 100, 101, 116, 116, 132, 136, 142, 164, 167, 174, 175, 175, 187, 189, 189, 190, 198, 205, 210, 210, 219, 220, 221, 222, 229, 233, 233, 233, 236, 243, 243, 246, 247, 256, 259, 262, 262, 263, 275, 275, 287, 287, 290, 292, 305, 309, 311, 319, 321, 327, 335, 341, 342, 481, 493, 500, 500, 524, 533], "ζ = 1/4*": [27, 28, 42, 58, 69, 70, 73, 75, 78, 84, 86, 89, 92, 99, 104, 110, 111, 130, 134, 142, 160, 166, 175, 177, 178, 187, 188, 191, 192, 196, 205, 208, 210, 216, 221, 221, 223, 229, 231, 232, 235, 235, 243, 245, 248, 249, 254, 259, 261, 263, 264, 271, 276, 283, 286, 291, 295, 307, 313, 314, 319, 320, 327, 333, 340, 342, 482, 494, 500, 501, 525, 532], "ζ = 1/2": [43, 45, 51, 53, 68, 72, 73, 77, 80, 82, 88, 89, 95, 96, 98, 107, 113, 114, 135, 145, 154, 164, 175, 180, 183, 187, 189, 189, 194, 196, 204, 206, 209, 215, 219, 222, 223, 228, 231, 232, 235, 236, 244, 246, 248, 253, 253, 259, 260, 264, 265, 270, 276, 282, 284, 292, 297, 311, 314, 317, 319, 322, 328, 329, 340, 341, 482, 494, 500, 502, 527, 530]}, "(ζ, ζ, 0)": {"ζ = 0": [0, 0, 0, 55, 72, 74, 74, 76, 77, 84, 84, 91, 92, 100, 101, 116, 116, 132, 136, 142, 164, 167, 174, 175, 175, 187, 189, 189, 190, 198, 205, 210, 210, 219, 220, 221, 222, 229, 233, 233, 233, 236, 243, 243, 246, 247, 256, 259, 262, 262, 263, 275, 275, 287, 287, 290, 292, 305, 309, 311, 319, 321, 327, 335, 341, 342, 481, 493, 500, 500, 524, 533], "ζ = 1/3*": [44, 55, 57, 57, 63, 63, 72, 72, 81, 86, 86, 91, 97, 100, 100, 101, 118, 118, 123, 151, 151, 161, 178, 178, 184, 188, 188, 194, 194, 194, 204, 206, 211, 211, 220, 222, 222, 227, 231, 231, 236, 236, 246, 246, 248, 251, 256, 256, 260, 264, 264, 272, 272, 278, 292, 292, 296, 314, 315, 315, 317, 323, 328, 328, 340, 340, 483, 496, 496, 503, 528, 528], "ζ = 1/2": [43, 45, 51, 53, 68, 72, 73, 77, 80, 82, 88, 89, 95, 96, 98, 107, 113, 114, 135, 145, 154, 164, 175, 180, 183, 187, 189, 189, 194, 196, 204, 206, 209, 215, 219, 222, 223, 228, 231, 232, 235, 236, 244, 246, 248, 253, 253, 259, 260, 264, 265, 270, 276, 282, 284, 292, 297, 311, 314, 317, 319, 322, 328, 329, 340, 341, 482, 494, 500, 502, 527, 530]}, "(0, 0, ζ)": {"ζ = 0": [0, 0, 0, 55, 72, 74, 74, 76, 76, 84, 84, 91, 97, 100, 100, 116, 116, 132, 132, 142, 164, 164, 167, 175, 175, 178, 187, 189, 189, 205, 205, 210, 210, 220, 220, 222, 226, 229, 229, 233, 233, 236, 243, 243, 246, 246, 256, 256, 262, 262, 275, 275, 287, 287, 287, 290, 290, 292, 308, 311, 321, 322, 332, 335, 341, 341, 481, 481, 500, 500, 533, 539], "ζ = 1/4*": [37, 40, 60, 65, 66, 67, 68, 71, 78, 82, 83, 94, 101, 108, 114, 116, 121, 130, 135, 136, 152, 165, 166, 167, 170, 172, 175, 183, 188, 194, 207, 207, 214, 216, 219, 222, 226, 229, 230, 235, 237, 240, 241, 243, 251, 253, 254, 261, 261, 263, 275, 282, 287, 288, 292, 292, 293, 294, 302, 308, 320, 326, 328, 333, 334, 335, 484, 485, 497, 497, 541, 544], "ζ = 1/2": [56, 56, 59, 59, 67, 67, 72, 72, 76, 76, 100, 100, 108, 108, 117, 117, 129, 129, 141, 141, 144, 144, 165, 165, 167, 167, 171, 171, 189, 189, 211, 211, 214, 214, 217, 217, 228, 228, 234, 234, 236, 236, 248, 248, 249, 249, 259, 259, 264, 264, 288, 288, 292, 292, 294, 294, 303, 303, 303, 303, 308, 308, 326, 326, 335, 335, 491, 491, 492, 492, 548, 548]}}, "density_of_states": {"bin_width_cm-1": 40, "percent_of_modes": [1, 11, 11, 7, 12, 15, 15, 13, 7, 0, 0, 0, 6, 3]}, "mean_frequency_cm-1": 225, "mean_frequency_by_element_cm-1": {"Nd": 107, "Be": 465, "Cr": 226, "S": 240}, "debye_temperature_of_the_mean_frequency_K": 431, "widest_gap_cm-1": 139, "branch_groups": [{"branches": 66, "range_cm-1": [0, 342], "kinetic_energy_percent": {"S": 62, "Nd": 27}}, {"branches": 4, "range_cm-1": [481, 503], "kinetic_energy_percent": {"Be": 85, "S": 14}}, {"branches": 2, "range_cm-1": [524, 548], "kinetic_energy_percent": {"Be": 88, "S": 11}}], "zero_point_energy_meV_per_atom": 41.8, "vibrational_free_energy_meV_per_atom": {"50 K": 41, "100 K": 38, "200 K": 23, "298 K": -1, "600 K": -118, "1000 K": -332}, "vibrational_entropy_J_per_K_mol_atoms": {"50 K": 2.7, "100 K": 8.6, "200 K": 19.9, "298 K": 28.4, "600 K": 44.7, "1000 K": 57.2}, "isochoric_heat_capacity_J_per_K_mol_atoms": {"50 K": 5.2, "100 K": 12.4, "200 K": 19.7, "298 K": 22.2, "600 K": 24.2, "1000 K": 24.7}, "isochoric_specific_heat_at_298_K_J_per_g_K": 0.371, "mean_on_site_force_constant_N_per_m": {"Nd": 125, "Be": 122, "Cr": 177, "S": 120}, "rms_displacement_along_one_axis_at_298_K_Å": {"Nd": 0.09, "Be": 0.099, "Cr": 0.077, "S": 0.089}, "rms_displacement_along_one_axis_at_0_K_Å": {"Nd": 0.037, "Be": 0.069, "Cr": 0.042, "S": 0.051}, "rms_displacement_by_axis_at_298_K_Å": {"Nd": {"c": 0.095, "perpendicular to c": 0.087}, "Be": {"c": 0.09, "perpendicular to c": 0.103}, "Cr": {"c": 0.077, "perpendicular to c": 0.077}, "S": {"c": 0.087, "perpendicular to c": 0.09}}}, "structure": {"cell": {"a": 9.897, "c": 6.065}, "sites": [["Nd", "6c", 0.1518, 0.3926, 0], ["Be", "2b", "1/3", "2/3", 0.4134], ["Cr", "2a", 0, 0, 0.3169], ["S", "2b", "1/3", "2/3", 0.76], ["S", "6c", 0.0873, 0.22, 0.5725], ["S", "6c", 0.1056, 0.5823, 0.2858]], "relaxed_in": "r²SCAN", "starting_structure": "a calculated one from the Materials Project"}, "ground_state": {"method": "r²SCAN", "program": "our DFT code", "energy_above_hull_meV_per_atom": 32, "magnetic_order_without_4f_moments": "antiferromagnetic"}, "notes_on_the_results": {"notes": ["The zone's boundary is listed only where a wave doubles the cell. The softest mode there has 78% of its kinetic energy on Nd and 21% on S, and moves the atoms mostly perpendicular to c. Nd moves furthest.", "The forces are those of its calculated antiferromagnetic order at 0 K.", "The remaining notes are on the crystal's structure and ground state.", "Without a U, the gap in r²SCAN of a compound with moments on an open d shell can be several times too narrow."]}, "run_times": {"this_property": ["Our DFT code, r²SCAN single point, 109 runs (spin-polarised): from 28 s (24 atoms, 72 k-points) to 5.4 min (48 atoms, 36 k-points) on 16 vCPUs, summing to 4.5 h.", "Our DFT code, PBEsol+U single point (24 atoms, 36 k-points, spin-polarised): 63 s on 4 vCPUs (AMD EPYC).", "Our DFT code, PBEsol+U single point (24 atoms, 96 k-points, spin-polarised): 37 s on 16 vCPUs (AMD EPYC).", "Our DFT code, PBEsol+U relaxation (24 atoms, 36 k-points, spin-polarised, 8 steps): 2.1 min on 16 vCPUs (AMD EPYC).", "Our DFT code, PBEsol+U single point with band energies, 3 runs (24 atoms, 96 k-points, spin-polarised): from 36 s (bands at 4 k-points) to 60 s (bands at 59 k-points) on 16 vCPUs (AMD EPYC), summing to 2.3 min.", "Our DFT code, PBEsol+U DFPT permittivity and Born charges with their ground state (24 atoms, 80 k-points, 288-point k-mesh for the field's response in a reduced basis, spin-polarised): 7.6 min on 32 vCPUs (Intel Xeon).", "phonopy, phonon spectrum and thermal properties from given force constants (24 atoms): 4 s on 4 vCPUs (AMD EPYC).", "phonopy, phonon density of states from given force constants (24 atoms): 2 s on 4 vCPUs (AMD EPYC).", "phonopy, phonon dispersion from given force constants (24 atoms): 1 s on 4 vCPUs (AMD EPYC).", "Together these used 77 vCPU-hours."]}}